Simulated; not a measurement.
{"formula": "Mg2AlSi2", "space_group": "P-1", "property": "band gap", "method": {"name": "HSE06, without phonons or spin–orbit coupling", "program": "dft", "known_error": "In our tests HSE06 closed several narrow gaps, of up to 0.3 eV, and an optical one of 0.75 eV. A zero can also be false where the real crystal has a lower symmetry."}, "values": {"band_gap_eV": 0.0}, "structure": {"cell": {"a": 4.278, "b": 5.548, "c": 8.394, "alpha": 87.6, "beta": 76.73, "gamma": 70.48}, "sites": [["Mg", "2i", 0.1278, 0.2037, 0.0893], ["Mg", "2i", 0.3349, 0.1591, 0.7015], ["Al", "2i", 0.3382, 0.436, 0.3724], ["Si", "2i", 0.0728, 0.8109, 0.5775], ["Si", "2i", 0.3308, 0.6645, 0.104]], "relaxed_in": "r²SCAN", "starting_structure": "a calculated one from the Alexandria database"}, "ground_state": {"method": "r²SCAN", "program": "dft", "energy_above_hull_meV_per_atom": 121, "band_gap_eV": 0.0, "magnetic_order": "none"}, "run_times": {"this_property": ["HSE06 single point with band energies (10 atoms, 96 k-points, bands at 10 k-points): 14 s on 16 vCPUs (AMD EPYC)."]}}